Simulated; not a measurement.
{"step": "Ta(CH3O)5(NH2)* → Ta(CH3OH)(CH3O)4(NH)*", "face": "ε-TaN(10-11)", "about": "Part of a network of reactions for the thermal atomic layer deposition of TaN on itself. The slab was cut from the crystal at rev-vdW-DF2's lattice (a = 5.210, c = 2.913 Å), and is 9.2 Å thick, with its lowest 58% of atoms held and N outermost. In rev-vdW-DF2 it had the lowest surface energy of 12 endings with the film's own formula, of 4 low-index faces that aren't polar, each in its smallest cell. In rev-vdW-DF2's tests of this slab with Cl, CO and an adatom, a finer k-mesh than the energies' moved an energy of adsorption by up to 0.02 eV (0.7%), a wider cell (where the site was the same) by 0.006 eV (0.3%), and more held layers by 0.03 eV (1.1%), where the percentages are of those energies' mean size. Vibrations are taken on a rigid slab, so by the reduced mass the stretch of a bond to one of its N, other than H's, can be a quarter or more too low. The film is taken to be this form of the crystal, though it may grow in another, or be amorphous.", "method": "Plane-wave PAW DFT in our DFT code. rev-vdW-DF2 made the structures and vibrations, from starts that learned potentials proposed, and r²SCAN+rVV10, optB88-vdW and RPBE are single points on those structures. optB88-vdW is close kin to rev-vdW-DF2, so their agreement shows little, and RPBE has no dispersion, so it binds large fragments too weakly. A star marks what is adsorbed. Each fragment is alone in its cell on a clean face, where a film that grows is crowded and rough. Energies are electronic, with no zero-point energy unless they say so. The slab is Ta84N84, with its lowest 98 atoms held, in a cell of 1.96 nm² by 27.5 Å, with a dipole correction. Its k-mesh is 2×2 shifted for structures and 2×2 shifted for energies, which are extrapolated from a Gaussian smearing of 0.2 eV. Each energy had a search for lower electronic states. rev-vdW-DF2's also tested for a magnet, and the other methods have spin only where it found one. Wavenumbers are with the slab held still, so by the reduced mass the stretch of a bond to one of its atoms is too low, by up to about half where that atom is much the lighter. Reactants and products are each at their lowest found, and apart, from runs that aren't among those timed here. Atoms count as bonded within 1.22 times the sum of their covalent radii plus 0.1 Å, and hollows of different stacking aren't told apart.", "search": "The learned potential PET-MAD began 36 scans and 80 guesses with the bonds half made, and refined the lowest, which it also tried at 24 other places. Another learned potential climbed from 32 copies of the lowest tops. A second search began from a low pose of Ta(CH3O)5(NH2)* that DFT had relaxed. DFT tried 2 of the lowest paths, and a lower one may exist. Moves between sites and conformers are taken to be faster than the step. One calculator jumped between all these structures, which is the likely cause of any warning on its trajectory's energy.", "known_errors": ["Against 15 barriers of small molecules on Ru, Rh, Ir and NiAl, derived from measurements (three are those of functionals that match molecular beams, one of them RPBE), the mean absolute error was 0.41 eV (46% of the mean size) in rev-vdW-DF2, 0.50 (55%) in r²SCAN+rVV10, 0.35 (39%) in optB88-vdW and 0.16 (18%) in RPBE. On average rev-vdW-DF2 put the 7 from the gas 0.56 eV (77%) too low, the 5 splittings on the surface 0.29 eV (31%) too low and the 3 recombinations 0.28 eV (22%) too high. In rev-vdW-DF2, 29 differences between them of over 0.2 eV (0.87 on average) were 58% off, and 86% had the right sign. So rev-vdW-DF2 missed our pass mark (0.2 eV and 25%, with differences under 50% off and 85% right in sign). RPBE met it. Trends between faces are barely tested. No measured case had a halogen, a precursor or a large ligand, or was on Mo or a silicide.", "In all 26 whole reactions that were checked against tabulated enthalpies (of metal halides, carbonyls and RuO₄), all four methods put the way from the gaseous precursor to the film too far uphill, by a mean 1.6 to 1.9 eV a molecule (47% to 57% of the mean size). Their spread doesn't show this error, and how it's shared among the steps is unknown.", "A random 162 steps were searched again on PET-MAD alone, about three times as hard and from another seed. In rev-vdW-DF2 its top was over 0.1 eV lower (about 14% of a typical barrier) in 24, and that much higher in 11. Only 10 of the lower ones were converged saddles that lead to the products, and those were at most 0.5 eV lower.", "As a test of the program alone, VASP made r²SCAN+rVV10 single points on the same structures for 1099 steps of smaller fragments without spin. Its barriers differed from our DFT code's by a mean 0.004 eV (0.6% of their mean size), and by at most 0.03."], "outcome": "On the lowest proposed path DFT couldn't converge this step's saddle, so the barrier is only an estimate, which may be too high or too low. The top is no stationary point: DFT relaxed it with its reacting coordinates held where PET-MAD's path was highest, and with springs on any other bond within the adsorbate that was about to part. ", "reaction_energy_eV": {"rev-vdW-DF2": 0.07, "r²SCAN+rVV10": 0.17, "optB88-vdW": 0.1, "RPBE": -0.05, "range": "0.22 eV, of values near zero (0.10 eV without RPBE)", "signs": "differ, but only by RPBE's"}, "in_rev-vdW-DF2": {"apart": {"Ta(CH3O)5(NH2)*": "Ta to 3 Ta; O to 1 Ta (×2); O to 2 Ta; N to 1 Ta", "Ta(CH3OH)(CH3O)4(NH)*": "Ta to 4 Ta; O to 1 Ta (×3); N to 2 Ta"}, "at_the_top": {"bonds_to_the_slab_Å": {"Ta1–N(s)": [2.06], "Ta1–Ta(s)": [3.05, 3.48], "O6–Ta(s)": [2.56], "H15–Ta(s)": [2.27], "O21–Ta(s)": [2.08], "N27–Ta(s)": [2.1, 2.15]}, "own_bonds_Å": {"Ta1–O6": 2.35, "C2–O6": 1.45, "Ta1–O11": 1.91, "C7–O11": 1.41, "C12–H15": 1.14, "Ta1–O16": 1.95, "C12–O16": 1.39, "Ta1–O21": 2.16, "C17–O21": 1.43, "Ta1–O26": 1.92, "C22–O26": 1.4, "Ta1–N27": 2.61}, "bader_charge_e": -0.62, "bader_charges_e": {"Ta1": 2.79, "C2": 0.44, "O6": -1.15, "C7": 0.53, "O11": -1.11, "C12": 0.57, "O16": -1.14, "C17": 0.48, "O21": -1.16, "C22": 0.54, "O26": -1.12, "N27": -1.39}, "work_function_eV": {"clean": 4.27, "with_it": 3.58}, "d_band_centre_of_the_bonded_atoms_when_clean_eV": 0.9, "largest_move_of_a_slab_atom_Å": 0.18, "wavenumbers_cm-1": "47i 49 50 59 66 89 97 102 114 127 129 132 138 145 165 180 183 196 206 209 218 228 250 267 283 292 322 351 361 390 433 445 456 482 496 527 577 697 807 960 1017 1027 1085 1091 1095 1111 1120 1128 1130 1132 1144 1146 1150 1168 1219 1351 1394 1407 1407 1409 1418 1425 1426 1434 1436 1438 1441 1444 1445 1448 2491 2868 2884 2891 2891 2922 2936 2953 2971 2974 2974 2978 2998 3012 3075 3346 3489"}}, "run_times": ["a search for a fragment's poses with the learned potential PET-MAD (197 atoms): 3,407 s on 16 vCPUs (Intel Xeon).", "a search for a step's saddles with the learned potential PET-MAD, 2 runs (197 atoms): 7,907 to 11,502 s each on 16 vCPUs (AMD EPYC).", "rev-vdW-DF2 search for a saddle and its ends in our DFT code, with the learned potential PET-MAD choosing the steps, 3 runs (197 atoms): 4,498 to 19,099 s each on 16 vCPUs (AMD EPYC, Intel Xeon).", "rev-vdW-DF2 relaxation of a slab in our DFT code (168 atoms): 202 s on 16 vCPUs (Intel Xeon).", "a run of our DFT code that needed more memory, 2 runs (168 to 197 atoms): 312 to 581 s each on 16 vCPUs (AMD EPYC, Intel Xeon).", "rev-vdW-DF2 single point on a slab in our DFT code, with a search for lower electronic states, 2 runs (168 to 197 atoms): 724 to 890 s each on 32 vCPUs (AMD EPYC).", "r²SCAN+rVV10 single point on a slab in our DFT code, with a search for lower electronic states, 2 runs (168 to 197 atoms): 589 to 1,000 s each on 16 vCPUs (AMD EPYC, Intel Xeon).", "optB88-vdW single point on a slab in our DFT code, with a search for lower electronic states, 2 runs (168 to 197 atoms): 439 to 496 s each on 16 vCPUs (Intel Xeon).", "RPBE single point on a slab in our DFT code, with a search for lower electronic states, 2 runs (168 to 197 atoms): 296 to 431 s each on 16 vCPUs (Intel Xeon).", "rev-vdW-DF2 single point on a slab in our DFT code, with a search for lower electronic states (168 atoms): 192 s on 16 vCPUs (AMD EPYC).", "searches for saddles and their ends with a learned potential, and not DFT (197 atoms): 60 s on one shared H100.", "rev-vdW-DF2 force constants of an adsorbate by finite differences in our DFT code, 5 runs (197 atoms): 4,993 to 9,420 s each on 16 vCPUs (AMD EPYC, Intel Xeon)."]}